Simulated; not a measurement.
{"formula": "In2O3", "space_group": "Ia-3", "property": "point defect", "of": {"defect": "Ni on In's site", "site": ["In", "8a", 0, 0, 0]}, "method": {"name": "DD-RSH-CAM supercell at one k-point, with the atoms relaxed from where r²SCAN left them after a search in PBEsol, and corrected for its size", "program": "VASP 6.6.1, with our DFT code for the band gap and the permittivities, and pydefect 0.10.1 for the correction", "known_error": "Only four levels of V to Ni in semiconductors were checked, which were 0.5 eV from measured ones on average and up to 1.2; those tests had no relaxation in the hybrid. This method failed a later check on 3d metals on a host atom's site, though it would have passed without the cases in Ge. It missed 4 of 13 measured levels, and we allowed at most a fifth. With each missed one put at a band edge, it was off by 27% of the gap on average, and a guess of mid-gap by 28%. That leaves out 32 more, which it hadn't settled or hadn't been run for. Of the 8 in hosts other than Ge it missed 1, and was off by 19%, against that guess's 23%."}, "notes": ["Only the nearest neighbours are listed, so longer bonds may be left out. An element's sites are numbered in the order in which the structure lists them.", "The remaining notes are on the crystal's structure and ground state.", "The gap of an oxide of Zn, Cd, In or tetravalent Sn in r²SCAN is often half the real one."], "caution": "Some of these results are doubtful; see the notes after them.", "structure": {"cell": {"a": 10.158}, "sites": [["In", "8a", 0, 0, 0], ["In", "24d", 0.2839, 0, 0.25], ["O", "48e", 0.0954, 0.1402, 0.6321]], "relaxed_in": "r²SCAN", "starting_structure": "a measured one from the Crystallography Open Database"}, "values": {"stable_charges": null, "transition_levels": null}, "ground_state": {"method": "r²SCAN", "program": "our DFT code", "energy_above_hull_meV_per_atom": 0, "magnetic_order": "none"}, "notes_on_the_results": {"notes": ["Charges from +1 to −3 were calculated, in a supercell of 80 atoms whose images lie 10.2 Å apart. There, at one mean-value k-point, away from Γ, VASP relaxed 76 defect structures with PBEsol, and then, with r²SCAN, the best at each charge that the defect held. A relaxation stops, often at its first step in the second functional, once it is predicted to gain under 4 meV more in the first or 8 meV in the second, and that gain is counted. One that runs out of steps may have up to 50 meV left. The size correction (after Kumagai and Oba) uses a static permittivity of 10.5. Each of two sites of In had its own search through the charges. The numbers here are for the site In1, on which the defect costs least in PBEsol at a charge of −1.", "The defect's levels aren't settled, since at a charge of −3 a run didn't finish or didn't settle. The study goes on without counting those runs of the defect, so none of the numbers below is settled. That leaves no calculated state at a charge of −3, though one there may be stable. It may lie far lower, so any formation energy below may be far too high, and any charge beyond those that were calculated is a guess.", "VASP then relaxed the perfect cell and three of the defect's structures in DD-RSH-CAM, on the same lattice. The perfect cell's atoms moved by up to 0.02 Å, which gained 0.05 eV, and the defect's structures were given the same moves beforehand. The valence-band top is the perfect cell's highest level, moved by r²SCAN's step from its k-point to the true top. The gap of 3.70 eV is DD-RSH-CAM's by our DFT code on r²SCAN's structure, plus the 0.01 eV by which relaxing widened it at the cell's k-point. DD-RSH-CAM's share of exact exchange falls from 100% at short range to 23% at long range, which is the inverse of the crystal's electronic permittivity, and is half way between at 0.3 Å.", "As the Fermi level rises through the gap, the defect's charge goes from +1 to 0, then −1. (+1/0) lies 0.19 eV above the valence-band top and 3.51 eV below the conduction-band bottom. (0/−1) lies 1.31 eV above the valence-band top and 2.39 eV below the conduction-band bottom.", "Counting from the valence-band top, the study from r²SCAN's energies, in HSE06's gap of 2.6 eV, has (+1/0) at 1.63 eV; (0/−1) at 2.00 eV. That puts (+1/0) 0.97 eV and (0/−1) 0.59 eV below HSE06's conduction-band bottom.", "At a charge of −1, with two unpaired electrons and 92% of the atoms' spin on one Ni, it has 6 O at 2.16 Å, where In had 6 O at 2.18 Å. At a charge of 0, with one unpaired electron and 64% of the atoms' spin on one Ni, it has 6 O at 2.01 to 2.20 Å, where In had 6 O at 2.18 Å. At a charge of +1, it has 6 O at 1.92 Å, where In had 6 O at 2.18 Å.", "The defect's own relaxation in DD-RSH-CAM gained 0.04 eV at +1, 0.15 eV at 0 and 0.10 eV at −1.", "At a charge of 0 the defect can capture an electron from the conduction-band bottom, which frees 2.39 eV. Its luminescence isn't settled, since its levels aren't, so these numbers are only for information. The atoms then move, by 1.8 amu^½ Å in mass-weighted distance, and give 0.85 eV to phonons, so the emission peaks at 1.54 eV. Of that relaxation, 0.27 eV is the correction for the cell's size, mostly for the ions' polarisation beyond it. The motion and its forces are only those within the cell. By the forces that set off that motion, the phonons' mean energy is 60 meV, and so the Huang–Rhys factor is 14. That makes the band 0.53 eV wide at half its height in the cold, and 0.59 eV at 300 K. The two states' parabolas cross 0.69 eV up, which is the classical barrier to capture without light. Any error in DD-RSH-CAM's gap passes into these energies.", "At a charge of −3 at least one starting structure didn't settle, or rearranged the whole cell, and is left out. Where Ni has a partly filled d or f shell, its levels are less sure, since its starting structures and spins come from semilocal functionals, and a hybrid too can misplace such a shell.", "The levels on the other site are only for information, and are from r²SCAN's energies, counted from HSE06's valence-band top. On In2 it costs 0.46 eV more in mid-gap, and has (+3/+1) at 0.37 eV; (+1/0) at 1.30 eV; (0/−1) at 2.06 eV.", "No functional gave this defect settled charges or levels, so there are none to compare.", "Across a series of dopants on In's site in this crystal, r²SCAN and HSE06 mostly agree on the trend of the levels that both give as values. Among 13 dopants, 40 pairs of those levels have the same charges and lie at least 5% of the gap apart in some functional, and both put 38 of these pairs in the same order. That leaves out any level that one of them doesn't settle, on which they may agree less. On whether a dopant can turn positive, negative, both or neither anywhere in the gap, they agree for 12 of the 14 whose stable charges both give. DD-RSH-CAM has too few of those levels to be compared."]}, "run_times": {"this_property": ["Our DFT code, r²SCAN DFPT permittivity and Born charges with their ground state (40 atoms, 3×3×3 k-mesh, further k-points of its own for the field's response): 66 s on 16 vCPUs (AMD EPYC).", "Our DFT code, RPA@r²SCAN dielectric matrix at one q-point with its ground state (40 atoms, 1 k-point, 2,186 empty bands, 100 eV screening cutoff): 75 s on 16 vCPUs (AMD EPYC).", "Our DFT code, DD-RSH-CAM single point (40 atoms, 3×3×3 k-mesh): 2.2 min on 16 vCPUs (AMD EPYC).", "Our DFT code, DD-RSH-CAM's screened stand-in single point with band energies (40 atoms, 3×3×3 k-mesh, bands at 4 k-points): 3.5 min on 32 vCPUs (AMD EPYC).", "Our DFT code, r²SCAN single point (40 atoms, 3×3×3 k-mesh): 7 s on 4 vCPUs (AMD EPYC).", "Our DFT code, HSE06 single point with band energies (40 atoms, 3×3×3 k-mesh, bands at 4 k-points): 1.7 min on 32 vCPUs (AMD EPYC).", "Our DFT code, r²SCAN single point with band energies (40 atoms, 32 k-points, bands at 4 k-points): 18 s on 4 vCPUs (AMD EPYC).", "Our DFT code, r²SCAN DFPT Γ-point phonons, permittivity and Born charges with their ground state (40 atoms, 3×3×3 k-mesh, further k-points of its own for the field's response): 2.6 min on 16 vCPUs (AMD EPYC).", "pydefect, finite-size charge corrections, 83 runs: 2 to 4 s each on 4 vCPUs, summing to 3.1 min.", "Its runs, timed or not, include those on the perfect crystal, and the semilocal search for the defect's structures."]}}